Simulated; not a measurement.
{"formula": "Cs3RhH6", "space_group": "Fm-3m", "property": "Bader charges", "method": {"name": "r²SCAN, with Bader's analysis of the density", "program": "our DFT code", "known_error": "In our tests on over 100 crystals, our DFT code's and VASP's mean charges of an element differed by 0.01 e in the median, and by about 0.3 e at most, in perchlorates, where our DFT code's match a calculation with all the electrons."}, "notes": ["A Bader charge is not an oxidation state: in a salt it's usually smaller, and in an alloy it also counts how the atoms share the space.", "Our own script averages the atoms' charges, and gives any maximum of the density on a bond between two like atoms of a non-metal or metalloid to those atoms.", "The remaining notes are on the crystal's structure and ground state.", "The gap in r²SCAN is typically 20 to 30% too narrow, by our tests."], "structure": {"cell": {"a": 9.112}, "sites": [["Cs", "4a", 0, 0, 0], ["Cs", "8c", 0.25, 0.25, 0.25], ["Rh", "4b", 0.5, 0.5, 0.5], ["H", "24e", 0.3168, 0, 0]], "relaxed_in": "r²SCAN", "starting_structure": "a calculated one from the Alexandria database"}, "values": {"mean_charges_e": {"Cs": 0.79, "Rh": 0.19, "H": -0.43}, "mean_basin_volumes_Å3": {"Cs": 36.2, "Rh": 19.0, "H": 10.2}}, "ground_state": {"method": "r²SCAN", "program": "our DFT code", "energy_above_hull_meV_per_atom": 0, "magnetic_order": "none"}, "run_times": {"this_property": ["Our DFT code, r²SCAN single point with Bader charges (10 atoms, 6×6×6 k-mesh): 8 s on 4 vCPUs (Intel Xeon)."]}}